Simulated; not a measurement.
{"material": "amorphous SiO₂/largely crystalline HfO₂ with an oxide layer of 50% Ba and 50% Y", "family": "dipole layers between amorphous silica and largely crystalline hafnia", "design": {"dopant": "Y", "codopant": "Ba", "share": 50}, "added_cations_1e14_per_cm2": {"Ba": 3.63, "Y": 3.63}, "method": "Learned potentials made this structure. NEP89 quenched the two films, and PET-MAD relaxed them, and then, with every mass set to 25 u, melted the middle of the stack at 5000 K, held it at 3200 K for 4.5 ps, cooled it to 1400 K in 9 ps and then to 100 K, and relaxed it. r²SCAN at 500 eV (PAW, Γ point, dipole correction) then relaxed it for up to 12 steps, towards 0.12 eV/Å. Atoms tagged 0 stayed where the potentials put them, and those tagged 2 moved as one body. The undoped stacks' and crystalline oxides' values were calculated beforehand in the DFT code, with the same PAW files. A threshold shift is the vacuum step of a blank, which is the same stack with a layer of HfO₂, less this stack's.", "check_against_measurements": "This method missed its check: for six elements, differences between mean shifts were 0.32 V off, where 0.25 was allowed and predicting no change gives 0.44. That supports a large change's direction, and not its size. The other quantities are unchecked. No measured shift was compared for Ba. Measured with Y alone, in other stacks: −0.14 V for 0.1 nm of its oxide, and −0.22 V for 0.7 nm (Zheng et al., IEEE Transactions on Electron Devices, 2022).", "limits": "There is no silicon channel, gate metal or fixed charge, and the layer was put at the interface by hand. The potentials have no explicit long-range electrostatics. PET-MAD's energies favour large dipoles more than r²SCAN's do, so it probably exaggerates differences between layers. The slab's free faces can set its gap. The melt's height is fixed by an assumed volume for each oxide, which the added thickness mostly repeats.", "note": "This is one small glass. Its step scatters from glass to glass by 0.6 to 1.2 V, depending on the layer, so only the mean of many is a prediction. A state's shares are as the DFT code divides it among the atoms, and another division would give other shares.", "zero_of_the_shifts": "The blank only adds HfO₂ to HfO₂, which should shift nothing, yet its vacuum step lies 0.26 ± 0.05 V from that of the stack with no layer, for an unknown cause. So the zero of these shifts is unsure by about that much, and those from the blank were mostly more negative than the measured ones.", "threshold_shift_of_all_cells_V": {"mean": -1.091, "standard_error": 0.063, "cells": 128, "mean_from_the_stack_with_no_layer": -0.827}, "r2SCAN": {"vacuum_step_hafnia_less_silica_eV": 0.259, "slab_gap_eV": 3.777, "highest_filled_state_shares": {"Si": 0.0, "O": 0.95, "Hf": 0.04, "Ba": 0.0, "Y": 0.0}, "lowest_empty_state_shares": {"Si": 0.03, "O": 0.52, "Hf": 0.18, "Ba": 0.08, "Y": 0.19}, "threshold_shift_V": -2.125, "largest_force_left_eV_per_angstrom": 0.094, "dopants": {"Ba": {"effective_coordination_number": 5.84, "oxygen_bond_angstrom": 2.728, "share_of_its_oxygens_on_Si": 0.52, "share_of_its_oxygens_on_Hf": 0.48}, "Y": {"effective_coordination_number": 5.29, "oxygen_bond_angstrom": 2.258, "share_of_its_oxygens_on_Si": 0.26, "share_of_its_oxygens_on_Hf": 0.78}}, "Si_O_Si_bridges": 44, "oxygens_on_one_Si": 9, "O_O_bonds": 0}, "structure_from_the_learned_potentials": {"cell_angstrom": [10.5, 10.5, 29.0], "elements": "Si O O O O Si O Si O O O O O O O O Si O O O O Si Si O Si Si Si Si O O O O O O O O O Si O O O Si Si O O O Si O Si Si Si Si O O Si O O O O O O O Si Si O O Si Si O Si O O O O O O O Hf O O O O O O Hf Hf Hf Hf Hf Hf Hf O O Hf Hf Hf Hf Hf Hf Hf Hf Hf Hf O O O O O Hf O O O Hf O O Hf O O O O O O O O O O O O O Hf O O Hf O O O O O Hf O O O O O O Ba O Y Ba O Y Ba O O Ba O O Y O O O Y", "tags": "000001100110010111111111100010001000000110111110011101001001010011111110221112121112121112222121111112212212211121221112221222122211222211122112111111111111111111", "positions_angstrom": [[9.438, 1.567, 7.174], [3.667, 6.087, 7.333], [10.252, 8.343, 5.554], [7.912, 2.169, 7.327], [0.241, 3.894, 8.455], [10.007, 8.268, 12.195], [5.6, 0.557, 15.469], [0.986, 3.529, 7.082], [6.335, 0.138, 7.088], [6.934, 2.408, 11.107], [5.518, 0.132, 10.713], [3.45, 8.221, 8.857], [4.907, 9.695, 5.197], [10.5, 10.169, 10.564], [9.073, 8.654, 8.053], [2.835, 3.921, 11.772], [1.379, 4.572, 12.144], [5.078, 1.866, 13.151], [0.593, 5.117, 10.77], [5.346, 9.77, 13.211], [1.064, 8.772, 12.232], [6.226, 7.033, 10.547], [5.886, 0.698, 13.882], [8.682, 4.178, 10.105], [10.02, 4.897, 9.549], [6.342, 1.71, 7.444], [2.511, 9.424, 8.267], [1.383, 8.343, 5.757], [8.975, 9.417, 12.658], [2.467, 2.821, 7.204], [5.47, 8.047, 7.137], [5.261, 2.635, 6.628], [8.25, 3.912, 12.725], [9.355, 0.16, 6.393], [1.267, 4.969, 6.408], [10.402, 2.577, 6.318], [9.43, 6.233, 8.794], [3.481, 10.419, 5.608], [10.253, 1.352, 8.568], [2.127, 10.297, 9.562], [5.297, 6.406, 9.331], [2.72, 5.62, 6.087], [1.586, 10.031, 11.234], [9.468, 1.984, 11.114], [5.837, 1.85, 8.962], [5.214, 8.043, 11.338], [0.904, 1.85, 13.232], [7.583, 8.795, 5.808], [6.082, 9.27, 6.273], [6.663, 1.132, 10.195], [4.804, 9.558, 11.693], [8.879, 7.661, 9.312], [2.229, 6.995, 5.323], [8.02, 0.394, 9.714], [9.071, 9.065, 6.464], [2.196, 9.582, 5.038], [10.153, 1.004, 13.846], [1.453, 8.596, 7.363], [3.56, 4.339, 5.42], [7.319, 7.845, 9.672], [3.37, 10.364, 7.249], [9.662, 7.767, 10.708], [4.518, 7.212, 8.146], [3.714, 2.834, 6.107], [8.775, 9.734, 15.262], [6.945, 6.137, 11.657], [8.843, 0.001, 13.861], [8.358, 3.166, 11.344], [1.592, 1.047, 11.946], [9.596, 0.829, 9.997], [3.225, 9.709, 11.664], [3.457, 1.497, 5.177], [0.159, 9.949, 21.935], [3.664, 2.175, 22.143], [8.919, 8.645, 20.294], [10.49, 9.502, 18.133], [2.768, 4.068, 17.685], [7.162, 0.703, 23.524], [4.738, 5.314, 18.746], [7.158, 9.949, 21.937], [4.491, 5.229, 14.593], [5.477, 8.424, 20.253], [3.666, 9.895, 18.182], [5.41, 7.11, 23.955], [7.238, 1.969, 19.873], [3.662, 0.701, 23.523], [5.87, 1.871, 16.966], [7.015, 9.493, 19.762], [0.35, 10.34, 19.932], [1.91, 8.54, 22.42], [8.911, 3.293, 22.439], [8.909, 4.667, 23.909], [1.912, 1.853, 23.959], [7.178, 7.184, 16.454], [5.411, 8.54, 22.419], [8.512, 3.895, 16.728], [4.11, 5.222, 16.579], [8.106, 5.805, 13.327], [3.741, 0.272, 19.831], [10.484, 4.589, 19.678], [3.654, 3.742, 19.432], [7.16, 5.959, 23.534], [3.66, 5.96, 23.534], [5.58, 3.38, 20.394], [8.91, 7.108, 23.955], [5.409, 9.914, 23.887], [7.685, 8.54, 17.972], [1.908, 4.667, 23.908], [5.412, 3.292, 22.44], [5.738, 0.636, 20.36], [7.242, 5.395, 17.226], [8.823, 5.92, 19.499], [0.16, 5.959, 23.533], [0.78, 6.337, 19.039], [3.659, 4.7, 21.954], [0.161, 0.703, 23.523], [8.848, 0.706, 19.631], [1.807, 3.73, 20.287], [9.1, 4.875, 15.05], [0.16, 4.701, 21.953], [5.41, 4.668, 23.908], [7.161, 4.701, 21.953], [1.832, 1.086, 19.625], [0.161, 2.178, 22.144], [8.913, 9.912, 23.888], [1.909, 7.109, 23.953], [4.266, 1.978, 18.571], [3.661, 7.423, 22.138], [0.16, 7.422, 22.136], [8.911, 8.538, 22.42], [1.819, 8.976, 20.339], [8.77, 3.38, 20.354], [1.912, 3.292, 22.44], [8.912, 1.852, 23.961], [7.16, 7.422, 22.137], [7.163, 2.177, 22.145], [7.894, 2.058, 16.236], [7.021, 3.188, 18.281], [9.72, 7.52, 18.634], [5.414, 1.852, 23.962], [1.912, 9.914, 23.888], [7.039, 6.941, 14.501], [10.117, 3.746, 17.837], [3.656, 9.948, 21.935], [6.781, 0.479, 18.204], [2.227, 1.62, 16.949], [4.65, 3.169, 16.069], [3.806, 3.388, 13.825], [3.304, 2.198, 10.052], [9.479, 7.052, 16.704], [0.46, 6.142, 15.233], [4.036, 7.552, 14.18], [9.757, 6.996, 13.22], [2.465, 6.345, 16.133], [3.179, 7.512, 18.748], [1.593, 5.592, 13.367], [5.193, 7.075, 16.63], [6.807, 5.111, 19.606], [0.47, 3.324, 12.703], [2.036, 2.092, 14.365], [7.475, 0.808, 13.54], [8.684, 0.046, 17.194]]}, "structure_after_r2SCAN": {"cell_angstrom": [10.5, 10.5, 29.0], "elements": "Si O O O O Si O Si O O O O O O O O Si O O O O Si Si O Si Si Si Si O O O O O O O O O Si O O O Si Si O O O Si O Si Si Si Si O O Si O O O O O O O Si Si O O Si Si O Si O O O O O O O Hf O O O O O O Hf Hf Hf Hf Hf Hf Hf O O Hf Hf Hf Hf Hf Hf Hf Hf Hf Hf O O O O O Hf O O O Hf O O Hf O O O O O O O O O O O O O Hf O O Hf O O O O O Hf O O O O O O Ba O Y Ba O Y Ba O O Ba O O Y O O O Y", "tags": "000001100110010111111111100010001000000110111110011101001001010011111110221112121112121112222121111112212212211121221112221222122211222211122112111111111111111111", "positions_angstrom": [[9.438, 1.567, 7.174], [3.667, 6.087, 7.333], [10.252, 8.343, 5.554], [7.912, 2.169, 7.327], [0.241, 3.894, 8.455], [9.912, 8.384, 12.18], [5.38, 0.913, 15.316], [0.986, 3.529, 7.082], [6.335, 0.138, 7.088], [6.909, 2.433, 11.052], [5.514, 0.129, 10.688], [3.45, 8.221, 8.857], [4.907, 9.695, 5.197], [10.484, 10.182, 10.541], [9.073, 8.654, 8.053], [2.755, 4.072, 11.85], [1.263, 4.656, 12.173], [4.879, 1.971, 12.904], [0.538, 5.18, 10.766], [5.261, 9.869, 13.204], [1.0, 8.828, 12.245], [6.196, 7.045, 10.522], [5.726, 0.88, 13.742], [8.669, 4.163, 10.064], [10.007, 4.894, 9.538], [6.342, 1.71, 7.444], [2.511, 9.424, 8.267], [1.383, 8.343, 5.757], [8.884, 9.566, 12.581], [2.467, 2.821, 7.204], [5.47, 8.047, 7.137], [5.261, 2.635, 6.628], [8.191, 3.965, 12.69], [9.355, 0.16, 6.393], [1.267, 4.969, 6.408], [10.402, 2.577, 6.318], [9.43, 6.233, 8.794], [3.481, 10.419, 5.608], [10.253, 1.352, 8.568], [2.122, 10.303, 9.557], [5.26, 6.394, 9.334], [2.72, 5.62, 6.087], [1.554, 10.065, 11.218], [9.425, 1.986, 11.111], [5.819, 1.829, 8.947], [5.213, 8.072, 11.328], [0.804, 1.9, 13.213], [7.583, 8.795, 5.808], [6.082, 9.27, 6.273], [6.66, 1.13, 10.175], [4.788, 9.579, 11.679], [8.852, 7.653, 9.301], [2.229, 6.995, 5.323], [8.01, 0.39, 9.688], [9.071, 9.065, 6.464], [2.196, 9.582, 5.038], [10.024, 1.088, 13.835], [1.453, 8.596, 7.363], [3.56, 4.339, 5.42], [7.283, 7.84, 9.62], [3.37, 10.364, 7.249], [9.597, 7.816, 10.708], [4.518, 7.212, 8.146], [3.714, 2.834, 6.107], [8.44, 9.892, 15.179], [6.905, 6.106, 11.578], [8.666, 0.138, 13.785], [8.326, 3.193, 11.33], [1.538, 1.064, 11.968], [9.573, 0.844, 9.988], [3.196, 9.71, 11.649], [3.457, 1.497, 5.177], [-0.205, 10.324, 21.816], [3.299, 2.55, 22.024], [8.593, 9.014, 20.169], [10.155, 9.862, 17.994], [2.474, 4.443, 17.533], [6.798, 1.078, 23.404], [4.435, 5.689, 18.624], [6.794, 10.324, 21.817], [4.166, 5.487, 14.469], [5.104, 8.796, 20.125], [3.292, 10.291, 18.055], [5.046, 7.485, 23.835], [6.899, 2.311, 19.79], [3.297, 1.076, 23.403], [5.54, 2.142, 16.91], [6.674, 9.821, 19.648], [-0.01, 10.672, 19.823], [1.546, 8.915, 22.3], [8.547, 3.668, 22.32], [8.545, 5.042, 23.789], [1.548, 2.228, 23.84], [6.903, 7.481, 16.282], [5.047, 8.915, 22.3], [8.196, 4.155, 16.692], [3.863, 5.577, 16.458], [8.015, 5.889, 13.297], [3.398, 0.632, 19.727], [10.156, 4.966, 19.599], [3.334, 4.125, 19.305], [6.796, 6.334, 23.414], [3.296, 6.335, 23.414], [5.229, 3.744, 20.27], [8.546, 7.484, 23.835], [5.045, 10.289, 23.767], [7.374, 8.826, 17.855], [1.544, 5.042, 23.789], [5.048, 3.666, 22.321], [5.389, 0.994, 20.242], [6.954, 5.716, 17.116], [8.503, 6.287, 19.413], [-0.204, 6.334, 23.413], [0.456, 6.673, 18.884], [3.294, 5.074, 21.835], [-0.203, 1.078, 23.403], [8.49, 1.049, 19.511], [1.474, 4.107, 20.148], [8.901, 5.025, 15.015], [-0.205, 5.076, 21.833], [5.046, 5.043, 23.788], [6.797, 5.076, 21.834], [1.469, 1.432, 19.563], [-0.203, 2.553, 22.024], [8.549, 10.287, 23.768], [1.545, 7.484, 23.833], [3.898, 2.335, 18.473], [3.297, 7.798, 22.018], [-0.205, 7.798, 22.016], [8.547, 8.913, 22.3], [1.437, 9.3, 20.207], [8.393, 3.759, 20.228], [1.548, 3.667, 22.32], [8.547, 2.227, 23.842], [6.796, 7.797, 22.017], [6.798, 2.552, 22.025], [7.619, 2.317, 16.175], [6.657, 3.483, 18.16], [9.389, 7.866, 18.515], [5.049, 2.227, 23.842], [1.548, 10.289, 23.768], [6.87, 7.021, 14.361], [9.82, 4.058, 17.763], [3.292, 10.323, 21.815], [6.421, 0.744, 18.096], [1.753, 1.973, 16.962], [4.427, 3.506, 16.01], [3.7, 3.506, 13.873], [3.438, 2.244, 10.323], [9.194, 7.329, 16.592], [0.212, 6.337, 15.285], [3.478, 7.731, 13.944], [9.608, 7.159, 13.233], [2.213, 6.737, 16.036], [2.863, 7.884, 18.616], [1.345, 5.685, 13.398], [4.926, 7.409, 16.428], [6.494, 5.454, 19.507], [0.384, 3.359, 12.647], [1.922, 2.178, 14.347], [7.324, 0.98, 13.4], [8.34, 0.327, 17.081]]}, "run_times": ["melt and quench of 2 cells with the learned potential PET-MAD, 64 runs (162 atoms): 2,029 to 4,530 s each on 4 vCPUs (AMD EPYC, Intel Xeon).", "r²SCAN relaxation, 128 runs (162 atoms): 105 to 1,453 s each on 16 vCPUs (AMD EPYC, Intel Xeon).", "HSE06 single point, 4 runs (162 atoms): 361 to 460 s each on 16 vCPUs (AMD EPYC)."]}